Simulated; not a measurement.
{"formula": "K5NaO2Br2", "space_group": "Amm2", "property": "orbital make-up of the electronic states", "method": {"name": "r²SCAN+rVV10, with Löwdin's projections of the states", "program": "our DFT code", "known_error": "In our tests on 61 crystals, our DFT code and VASP agreed within 0.05 eV on a centre and 1 point on a share nine times in ten, but another choice of orbitals often changes a share by 10 to 60% of itself, and typically moves a centre by 0.1 eV, or by 0.3 for an early metal's d and 0.7 for a metal's p."}, "notes": ["Our DFT code projects the states on free atoms' orbitals, made orthogonal by Löwdin's method, and our own script averages over energy, so counts and shares are approximate.", "A shell's centre is the mean energy of the middle 80% of its filled states, over all its element's atoms, and its marks are the means around their 10% and 90% points. Its count includes its share of the bonds, so a formally empty shell has one too.", "What a shell has below the lowest energy that is counted, as in the 2s bands of N, O and F, is left out, so its count can be short.", "Energies are from the valence-band top, and states are counted down to −12 eV, or −17 for K 3p. A shell may have gaps between its marks, so its centre is a mean and needn't be a level. Weight in a distant band can pull a mark far out, and the centre too.", "The shares of the highest filled and the lowest empty state are means over any states that are degenerate with them. Those within 0.3 eV can differ, since a flatter band nearby can outweigh that state.", "These states are calculated without spin–orbit coupling, which would split Br 4p.", "The remaining notes are on the crystal's structure and ground state.", "The gap in r²SCAN+rVV10 is typically 20 to 30% too narrow, by our tests."], "caution": "Some of these results are doubtful; see the notes after them.", "structure": {"cell": {"a": 5.208, "b": 9.54, "c": 10.368}, "sites": [["K", "2a", 0, 0, 0], ["K", "4d", 0, 0.2315, 0.2644], ["K", "4e", 0.5, 0.2331, 0.5102], ["Na", "2a", 0, 0, 0.5403], ["O", "4d", 0, 0.2286, 0.5153], ["Br", "2b", 0.5, 0, 0.2378], ["Br", "2b", 0.5, 0, 0.7739]], "relaxed_in": "r²SCAN+rVV10", "starting_structure": "a calculated one, made by putting other elements into a structure from the Materials Project or the Crystallography Open Database and relaxing it with the learned potential PET-OMat"}, "values": {"filled_shells": {"K 3p": {"electrons_per_atom": 6.0, "centre_eV": -13.81, "lower_mark_eV": -14.2, "upper_mark_eV": -13.3}, "O 2p": {"electrons_per_atom": 5.4, "centre_eV": -0.5, "lower_mark_eV": -0.9, "upper_mark_eV": -0.1}, "Br 4p": {"electrons_per_atom": 5.7, "centre_eV": -3.91, "lower_mark_eV": -4.1, "upper_mark_eV": -3.7}}, "shares_within_0.3_eV_of_the_valence_band_top_percent": {"O 2p": 93, "the rest": 7}, "shares_within_0.3_eV_of_the_conduction_band_bottom_percent": {"O 2p": 3, "Br 4p": 1, "the rest": 95}, "shares_of_the_highest_filled_state_percent": {"O 2p": 95, "the rest": 5}, "shares_of_the_lowest_empty_state_percent": {"O 2p": 1, "the rest": 99}}, "ground_state": {"method": "r²SCAN+rVV10", "program": "our DFT code", "energy_above_hull_meV_per_atom": 13, "magnetic_order": "none"}, "notes_on_the_results": {"notes": ["The highest energy at which K 3p holds most of the states is −12.91 eV, and the next band begins 8.65 eV above that.", "The rest of the states lies in shells that aren't named, such as most elements' outer s, or in no orbital, as between the atoms. At the conduction-band bottom it is so large that the named shells are a poor description. Most metals' empty p shells aren't projected on, so their neighbours' counts and shares take in part of that weight."]}, "run_times": {"this_property": ["Our DFT code, r²SCAN+rVV10 single point with density of states (10 atoms, 80 k-points, 704-point k-mesh for the density of states): 37 s on 16 vCPUs (Intel Xeon)."]}}